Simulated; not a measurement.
{"formula": "AgCrS2", "space_group": "R-3m", "property": "effective masses", "method": {"name": "r²SCAN without spin–orbit coupling or phonons, as the bare bands' conductivity masses, averaged over each edge's carriers at 300 K", "program": "Our DFT code and BoltzTraP2 26.3.1", "known_error": "We have no test on magnets, whose masses depend strongly on the functional."}, "notes": ["A carrier's mass is the harmonic mean over directions.", "The distance to the next band is the least at one k-point, among the states within 0.1 eV of the edge.", "Spin–orbit coupling splits a degenerate valence top, and can make the holes' density-of-states mass lighter.", "The moments are held in their order, which a real crystal may have lost at 300 K. Another order, even of nearly the same energy, can halve or double a heavy mass.", "The remaining notes are on the crystal's structure and ground state.", "r²SCAN can choose the wrong magnetic order, or give one to a crystal that really has none."], "caution": "The crystal's structure or ground state is in some doubt; see the notes after the results.", "structure": {"cell": {"a": 3.528, "c": 21.802}, "sites": [["Ag", "3a", 0, 0, 0], ["Cr", "3b", 0, 0, 0.5], ["S", "6c", 0, 0, 0.1083]], "relaxed_in": "r²SCAN", "starting_structure": "a calculated one from the Alexandria database"}, "values": {"electron_mass_mₑ": 0.65, "electron_masses_by_direction_mₑ": {"in the ab plane": 0.64, "along c": 0.65}, "electron_density_of_states_mass_mₑ": 2.1, "effective_density_of_conduction_states_at_300_K_per_cm3": 7.9e+19, "distance_to_the_next_conduction_band_of_its_spin_eV": 0.51, "hole_mass_mₑ": 1.6, "hole_masses_by_direction_mₑ": {"in the ab plane": 1.8, "along c": 1.4}, "hole_density_of_states_mass_mₑ": 2.2, "effective_density_of_valence_states_at_300_K_per_cm3": 8.4e+19, "distance_to_the_next_valence_band_of_its_spin_eV": 0.0}, "ground_state": {"method": "r²SCAN", "program": "our DFT code", "energy_above_hull_meV_per_atom": 0, "magnetic_order": "antiferromagnetic"}, "repeats": [{"of": "a calculation of effective masses", "report": ["Carrier masses, on the structure that our DFT code relaxed, by BoltzTraP2 on VASP's bands in r²SCAN without spin–orbit coupling, whose gap is 1.37 eV. They are averaged over the carriers in all of a band edge's valleys at 300 K, with one relaxation time.", "Electrons: 0.65 mₑ in all directions. Their density-of-states mass, with all bands and valleys, is 2.14 mₑ. At the edge's own wavevector, the next band of its spin lies 0.80 eV higher. Among the states within 0.1 eV of the edge, that vertical distance falls to about 0.51 eV.", "Holes: 1.77 mₑ in the ab plane and 1.38 along c, with a harmonic mean of 1.62. Their density-of-states mass, with all bands and valleys, is 2.21 mₑ. Two bands of one spin meet at the edge.", "The magnetic cell is twice as large as the crystal's primitive cell. That folds the bands, so the next band can be the same one, brought from another wavevector.", "Each run chooses its own uniform k-mesh, which here has 361 points, so part of any difference from another run may be the mesh's."], "run_times": {"this_calculation": ["BoltzTraP2, band interpolation and Boltzmann transport (8 atoms, 12 bands, 702 irreducible k-points): 31 s on 4 vCPUs (Intel Xeon)."]}}], "notes_on_the_results": {"notes": ["Two bands of one spin meet at the valence top.", "The magnetic cell is twice as large as the crystal's primitive cell. That folds the bands, so the next band can be the same one, brought from another wavevector.", "The remaining notes are on the crystal's structure and ground state.", "Without a U, the gap in r²SCAN of a compound with moments on an open d shell can be several times too narrow."]}, "run_times": {"this_property": ["Our DFT code, r²SCAN single point with band energies, 7 runs (8 atoms, 800 k-points, spin-polarised): from 10 s (bands at 1 k-point) to 24 s (bands at 320 k-points) on 16 vCPUs (AMD EPYC), summing to 2.3 min.", "BoltzTraP2, band interpolation and Boltzmann transport (8 atoms, 12 bands, 702 irreducible k-points): 39 s on 4 vCPUs (AMD EPYC).", "Together these used 40 vCPU-minutes."]}}